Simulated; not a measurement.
{"formula": "Sr2CrRuO6", "space_group": "C2/m", "property": "band gap", "method": {"name": "HSE06, without phonons or spin–orbit coupling", "program": "dft", "known_error": "In our tests on 44 magnetic insulators of 3d metals, HSE06 missed the measured gap, mostly an edge of absorption, by 0.7 eV on average, and was usually too wide."}, "notes": ["The least direct gap is taken within one spin.", "An atomic sphere holds only a third to three quarters of a 4d or 5d ion's spin.", "Coordinates of k are in the reciprocal axes of the conventional cell.", "The remaining notes are on the crystal's structure and ground state.", "r²SCAN+U can choose the wrong magnetic order, or give one to a crystal that really has none."], "caution": "Some of these results are doubtful; see the notes after them.", "structure": {"cell": {"a": 9.524, "b": 5.493, "c": 5.522, "beta": 125.43}, "sites": [["Sr", "4i", 0.2501, 0, 0.7492], ["Cr", "2a", 0, 0, 0], ["Ru", "2d", 0, 0.5, 0.5], ["O", "4i", 0.2508, 0, 0.2141], ["O", "8j", 0.0189, 0.2507, 0.2698]], "relaxed_in": "r²SCAN+U (U = 1 eV on Cr)", "starting_structure": "a calculated one from the Alexandria database"}, "values": {"band_gap_eV": 2.04, "gap_type": "indirect", "valence_top_at": "zone-boundary point k = (1, 0, 0)", "conduction_bottom_at": "zone-boundary point k = (1, 0, −0.5)", "least_direct_gap_eV": 2.1, "least_direct_gap_at": "zone-boundary point k = (0.5, 0.5, −0.5)", "sizes_of_the_largest_moments_within_atomic_spheres_μB": {"Cr": 2.33, "Ru": 1.57, "O": 0.11}}, "ground_state": {"method": "r²SCAN+U", "program": "dft", "energy_above_hull_meV_per_atom": 0, "band_gap_eV": 0.98, "magnetic_order": "ferrimagnetic"}, "notes_on_the_results": {"notes": ["Both edges belong to the spin of the positive moments.", "HSE06 can hold up moments and open a false gap in a compound of a 4d or 5d metal that is really a metal, as many ruthenates and molybdates are.", "The remaining notes are on the crystal's structure and ground state.", "The crystal's relaxation began in space group P2_1/c with 20 atoms in the primitive cell, and ended within 0.03 Å of the higher symmetry of space group C2/m.", "The ground state leaves out spin–orbit coupling, which is strong on Ru, and can change or remove the moments, and with them the order and any gap."]}, "run_times": {"this_property": ["HSE06 single point with band energies (10 atoms, 4×4×4 k-mesh, bands at 3 k-points, spin-polarised): 26 s on 16 vCPUs (AMD EPYC)."]}}